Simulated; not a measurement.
{"formula": "Ca2Y5Fe2", "space_group": "Cmce", "property": "orbital make-up of the electronic states", "method": {"name": "r²SCAN, with Löwdin's projections of the states", "program": "our DFT code", "known_error": "In our tests on 61 crystals, our DFT code and VASP agreed within 0.05 eV on a centre and 1 point on a share nine times in ten, but another choice of orbitals often changes a share by 10 to 60% of itself, and typically moves a centre by 0.1 eV, or by 0.3 for an early metal's d and 0.7 for a metal's p."}, "notes": ["Our DFT code projects the states on free atoms' orbitals, made orthogonal by Löwdin's method, and our own script averages over energy, so counts and shares are approximate.", "A shell's centre is the mean energy of the middle 80% of its filled states, over all its element's atoms, and its marks are the means around their 10% and 90% points. Its count includes its share of the bonds, so a formally empty shell has one too.", "Energies are from the Fermi level, and states are counted down to −12 eV, or −17 for Y 4d. A shell may have gaps between its marks, so its centre is a mean and needn't be a level. Weight in a distant band can pull a mark far out, and the centre too.", "Densities of states are of both spins, and are converged to about 5%, except beside narrow peaks and in dips. Those at the Fermi level are averaged over about 0.1 eV, so beside a steep edge they take in its tail.", "The rest of the states lies in shells that aren't named, such as most elements' outer s, or in no orbital, as between the atoms. Most metals' empty p shells aren't projected on, so their neighbours' counts and shares take in part of that weight.", "The empty d shell of Ca is projected on for the shares, and not for the counts.", "The d shells of Ca and Y are wide enough to take in part of the neighbours' states, so their weight in the filled states and at the Fermi level can be too high.", "The remaining notes are on the crystal's structure and ground state.", "r²SCAN puts the magnetic metals Cr, Fe and Co too low in energy beside many of their compounds, so one that has been made can seem unstable, most of all where that element is among its competing phases.", "r²SCAN can give a metal moments that are too large, or that the real one lacks, and can choose the wrong order."], "caution": "The crystal's structure or ground state is in some doubt; see the notes after the results.", "values": {"filled_shells": {"Y 4d": {"electrons_per_atom": 2.1, "centre_eV": -1.26, "lower_mark_eV": -2.9, "upper_mark_eV": -0.2}, "Fe 3d": {"electrons_per_atom": 6.8, "centre_eV": -2.34, "lower_mark_eV": -3.6, "upper_mark_eV": -0.8}}, "states_at_the_fermi_level_per_eV_per_atom": 0.91, "mean_states_per_eV_per_atom_in_ranges_from_the_fermi_level": {"−1.5 to 0 eV": 1.03, "−0.3 to 0 eV": 0.96, "0 to 0.3 eV": 1.02, "0 to 1.5 eV": 1.41}, "shares_at_the_fermi_level_percent": {"Y 4d": 53, "Fe 3d": 17, "Ca 3d": 14, "the rest": 17}, "states_at_the_fermi_level_per_eV_per_atom_of_its_element": {"Ca 3d": 0.57, "Y 4d": 0.87, "Fe 3d": 0.68}}, "structure": {"cell": {"a": 20.384, "b": 7.392, "c": 7.365}, "sites": [["Ca", "8d", 0.2328, 0, 0], ["Y", "4a", 0, 0, 0], ["Y", "16g", 0.1003, 0.1825, 0.3188], ["Fe", "8f", 0, 0.1074, 0.6074]], "relaxed_in": "r²SCAN", "starting_structure": "a calculated one from the Alexandria database"}, "ground_state": {"method": "r²SCAN", "program": "our DFT code", "energy_above_hull_meV_per_atom": 117, "magnetic_order": "antiferromagnetic"}, "notes_on_the_results": {"notes": ["Within 1.5 eV of the Fermi level the density of states, per eV and atom and averaged over about 0.1 eV, is highest (1.79) at +1.00 eV. Within 1.5 eV of the Fermi level it is lowest (0.88) at −0.70 eV.", "The remaining notes are on the crystal's structure and ground state.", "In its magnetic order, a distortion strains the crystal by up to 0.8% and shifts atoms by up to 0.06 Å, which is averaged out in the structure that is given."]}, "run_times": {"this_property": ["Our DFT code, r²SCAN single point with density of states, with its SCF unconverged, 2 runs (36 atoms, 4×4×4 k-mesh, 7×7×7 k-mesh for the density of states, spin-polarised): 49 to 52 min each on 16 vCPUs (Intel Xeon).", "Our DFT code, r²SCAN single point with density of states, 2 runs (36 atoms, 4×4×4 k-mesh, 7×7×7 k-mesh for the density of states, spin-polarised): 60 min to 1.7 h each on 32 vCPUs (Intel Xeon).", "Together these used 113 vCPU-hours.", "Of these, the runs added for the analysis of the shells (methods run: r²SCAN) used 67 vCPU-hours.", "Of these, the runs added for the analysis of the Fermi level (methods run: r²SCAN) used 46 vCPU-hours.", "A calculation may also rest on runs that weren't added for it."]}}